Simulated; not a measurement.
{"formula": "CaYAgSn", "space_group": "F-43m", "property": "Mössbauer parameters", "of": {"nucleus": "119Sn"}, "method": {"name": "r²SCAN", "program": "dft", "known_error": "In our tests its isomer shifts missed 27 measured ones by 0.12 mm/s on average, and its splittings were typically a quarter off, and too large for tin(II)."}, "notes": ["The parameters are for atoms at rest. Velocities are for the γ ray of 23.87 keV.", "The isomer shift is against CaSnO₃ or SnO₂, from the density at the nucleus by a straight line that is fitted to the measured shifts of 27 sites. How well it ranks similar crystals hasn't been tested.", "The values leave out spin–orbit coupling."], "values": {"sites": {"Sn": {"isomer_shift_mm_per_s": 1.9, "quadrupole_splitting_mm_per_s": 0}}}, "structure": {"cell": {"a": 7.434}, "sites": [["Ca", "4a", 0, 0, 0], ["Y", "4b", 0.5, 0.5, 0.5], ["Ag", "4c", 0.25, 0.25, 0.25], ["Sn", "4d", 0.75, 0.75, 0.75]], "relaxed_in": "r²SCAN", "starting_structure": "a calculated one from the Alexandria database"}, "ground_state": {"method": "r²SCAN", "program": "dft", "energy_above_hull_meV_per_atom": 50, "magnetic_order": "none"}, "notes_on_the_results": {"notes": ["By Löwdin's projections, Sn's valence shell holds 1.42 s and 3.44 p electrons. These counts move charge from anions to cations, so they compare only between sites with like neighbours, and to about 0.03 electron. In a few test crystals an s electron was worth about +3.6 mm/s of shift, and a p electron −0.4."]}, "run_times": {"this_property": ["r²SCAN single point with electric field gradients, 2 runs (4 atoms): 22 s (16×16×16 k-mesh) and 32 s (21×21×21 k-mesh) on 4 vCPUs.", "r²SCAN single point (4 atoms, 13×13×13 k-mesh): 20 s on 4 vCPUs (Intel Xeon).", "Together these used 4.9 vCPU-minutes."]}}